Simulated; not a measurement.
{"formula": "LuYO3", "space_group": "P6_3/mmc", "property": "band gap under pressure", "method": {"name": "r²SCAN, from cells of slightly less and more volume with the shape and atoms relaxed, at 0 K", "program": "dft", "known_error": "In our tests of r²SCAN on nine mostly stiff crystals without moments, the gap's dE/d ln V was on average 1.0 eV from the measured one and its dE/dP 7 meV per GPa, though a soft crystal's error per GPa can be many times that."}, "notes": ["The remaining notes are on the crystal's structure and ground state.", "The gap in r²SCAN is typically 20 to 30% too narrow, by our tests."], "caution": "The crystal's structure or ground state is in some doubt; see the notes after the results.", "structure": {"cell": {"a": 3.648, "c": 12.694}, "sites": [["Lu", "2c", "1/3", "2/3", 0.25], ["Y", "2a", 0, 0, 0], ["O", "2b", 0, 0, 0.25], ["O", "4f", "1/3", "2/3", 0.0782]], "relaxed_in": "r²SCAN", "starting_structure": "a calculated one from the Materials Project"}, "values": {"gap_slope_with_pressure_meV_per_GPa": 11.7, "gap_slope_with_log_volume_eV": -1.76, "least_direct_gap_slope_with_log_volume_eV": -1.76, "hydrostatic_bulk_modulus_GPa": 150}, "ground_state": {"method": "r²SCAN", "program": "dft", "energy_above_hull_meV_per_atom": 75, "band_gap_eV": 3.66, "magnetic_order": "none"}, "notes_on_the_results": {"notes": ["With 2% less and more volume (steps of 0.02 in ln V), and the shape and atoms relaxed, the pressure changes by +3.13 and −2.89 GPa, which is a bulk modulus of 150 GPa. Each 1% of volume changes a by 0.27% and c by 0.45%.", "The r²SCAN gap changes by +34 meV when squeezed and by −37 meV when stretched, so dE/d ln V is −1.76 eV and dE/dP is 11.7 meV per GPa.", "The gap stays direct, so the least direct gap has nearly the same slope.", "The remaining notes are on the crystal's structure and ground state.", "Another structure of this formula, one built by analogy with a form of TmYO₃, in space group C2, lies 73 meV per atom below the crystal."]}, "run_times": {"this_property": ["r²SCAN relaxation in a fixed cell, 5 runs (10 atoms, 300 k-points): from 15 s (1 step) to 24 s (3 steps) on 4 vCPUs (AMD EPYC), summing to 96 s.", "r²SCAN single point with band energies, 3 runs (10 atoms, bands at 38 k-points): from 11 s to 13 s (both of those: 98 k-points) on 4 vCPUs (AMD EPYC), summing to 36 s.", "Together these used 8.8 vCPU-minutes."]}}